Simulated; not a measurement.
{"formula": "Ti5MnFe4", "space_group": "P4/mmm", "property": "magnetic ordering temperature, exchange couplings and magnons", "method": {"name": "r²SCAN linear response, with a classical Monte Carlo", "program": "The DFT code and UppASD 6.0.2"}, "notes": ["The spins are turned slightly, with all the electrons free to relax, and the energy is mapped on E = −Σ J e·e over pairs of unit vectors, so a positive J favours parallel spins.", "The model leaves out anisotropy, which can hold a collinear order against a small gain.", "The Curie–Weiss temperature is much rougher than an ordering temperature, and can have the wrong sign where couplings compete.", "A coupling's neighbours are the number of such pairs that an atom of its first site has, on average.", "An element's sites are numbered as they come in the structure.", "The remaining notes are on the crystal's structure and ground state.", "r²SCAN puts the magnetic metals Cr, Fe and Co too low in energy beside many of their compounds, so one that has been made can seem unstable, most of all where that element is among its competing phases.", "r²SCAN can give a metal moments that are too large, or that the real one lacks, and can choose the wrong order."], "caution": "Some of these results are doubtful; see the notes after them.", "structure": {"cell": {"a": 2.942, "c": 14.763}, "sites": [["Ti", "1a", 0, 0, 0], ["Ti", "2g", 0, 0, 0.1996], ["Ti", "2g", 0, 0, 0.3992], ["Mn", "1d", 0.5, 0.5, 0.5], ["Fe", "2h", 0.5, 0.5, 0.099], ["Fe", "2h", 0.5, 0.5, 0.297]], "relaxed_in": "r²SCAN", "starting_structure": "a calculated one from the Open Quantum Materials Database"}, "values": {"curie_temperature_K": null, "mean_field_temperature_K": null, "curie_weiss_temperature_K": 556, "model_keeps_the_order": false, "magnon_bandwidth_meV": null, "mean_spins_by_hirshfeld_partitioning_μB": {"Mn": 1.03}, "chief_couplings": [{"pair": "Mn–Mn", "distance_Å": 2.94, "neighbours": 4, "J_meV": 25.4}, {"pair": "Mn–Mn", "distance_Å": 4.16, "neighbours": 4, "J_meV": 6.8}, {"pair": "Mn–Mn", "distance_Å": 5.88, "neighbours": 4, "J_meV": 2.0}, {"pair": "Mn–Mn", "distance_Å": 6.58, "neighbours": 8, "J_meV": 0.8}, {"pair": "Mn–Mn", "distance_Å": 14.76, "neighbours": 2, "J_meV": -0.16}]}, "ground_state": {"method": "r²SCAN", "program": "dft", "energy_above_hull_meV_per_atom": 7, "magnetic_order": "ferromagnetic", "kind_of_order_is_decided_in_this_method": false}, "notes_on_the_results": {"notes": ["In this calculation it is a metal. The moments on Ti3 (0.34 μB) and Fe2 (0.14 μB) count as induced, and not as spins. Induced moments are by Hirshfeld's partitioning. The spins of Mn are given the atoms' own moments, by Hirshfeld's partitioning, since the DFT code's figure for the moment that turns with each is much smaller, or of the other sign. The magnons depend on that choice, and are rough.", "All of one atom's couplings add up to: Mn +144 meV. The model fades them out between 12 and 24 Å, and each sum is of the faded ones, though the chief couplings are given whole.", "Cooled in UppASD, the model ends in another collinear order, 0.88 meV per spin below this order. That gain is 1.2% of the cooled state's energy. In that state the Mn–Mn pairs at 14.76 Å that are parallel in this order have a mean cosine of −1.00, and the Mn–Mn pairs at 15.05 Å that are parallel in this order have a mean cosine of −1.00.", "In a classical Monte Carlo (UppASD) the cooled state orders at 337 K, against 562 K in mean field. Since that state isn't the collinear order that was calculated, neither of its temperatures is given as a value. In one direction its order has next to no stiffness, since its layers or chains are hardly coupled or since couplings cancel, and a lone layer or chain of such spins never quite orders. So the Monte Carlo's figure is only an estimate: the temperature at which the order spreads across the finite sample that was simulated, or across one of its layers. Whether and where the real crystal orders would depend on its anisotropy and on quantum fluctuations, which are left out.", "The response is on a k-mesh of 784 points, with a smearing of 0.1 eV.", "A metal's distant couplings converge slowly. In our test on 142 metals of up to 16 atoms, by the force theorem, a k-mesh 1.5 times as fine, with the couplings faded out by 36 Å, changed the mean-field temperature by a median 1%. It changed those stiffnesses and magnon speeds that we would give as values by a median 3%, and one in ten by over 14%, and it reversed the order's stability against small turns in 9 of the metals.", "The remaining notes are on the crystal's structure and ground state.", "The magnetic order is undecided, since the lowest states are too close to rank with confidence."]}, "run_times": {"this_property": ["r²SCAN single point (10 atoms, 128 k-points, spin-polarised, light settings): 13 s on 4 vCPUs (AMD EPYC).", "r²SCAN single point with exchange couplings (10 atoms, 784 k-points, spin-polarised): 5.5 min on 8 vCPUs (Intel Xeon).", "UppASD, classical Heisenberg Monte Carlo temperature scan with the model's ground state (1 spin and 243 couplings per cell, supercells of some thousands of spins): 8.2 min on 2 vCPUs (AMD EPYC).", "Together these used 61 vCPU-minutes."]}}